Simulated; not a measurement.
{"formula": "La2SnO5", "space_group": "Pnma", "property": "Seebeck coefficient against doping and temperature", "of": {"carriers": "electrons"}, "method": {"name": "Boltzmann equation at a constant relaxation time, on r²SCAN's bands with spin–orbit coupling", "program": "The DFT code and BoltzTraP2 26.3.1", "known_error": "In our only tests with gaps over 1 eV in r²SCAN, on three oxides and TiCoSb, whose gaps reach 2.2 eV, it fell short of all 14 measured coefficients, typically by a third. Our checks add no k-points between the lines that a note describes, so a value can occasionally be off by several times what they show, above all where many bands cross near an edge, as in a supercell."}, "notes": ["Each mass is that of one parabolic band with as many electrons and the same conductivity or Seebeck coefficient.", "The values without an axis are for grains of all orientations side by side.", "While one sign of carrier conducts, the coefficient depends on how the relaxation time changes with energy, and not on its length. The second set of values has scattering in proportion to the density of states, which in doped crystals missed measurements by more, nearly always falling short, and sometimes had the wrong sign.", "The highest power factor is sought among the dopings of 10¹⁷ to 10²¹ per cm³ that give the coefficient the carriers' own sign, and leave the Fermi level within 0.5 eV of the gap.", "Doping only moves the Fermi level in the static crystal's bands, which is crude at 10²¹ per cm³. Phonon drag and polarons are left out, and whether the crystal can be so doped or so heated isn't calculated.", "The remaining notes are on the crystal's structure and ground state.", "The gap in r²SCAN is typically 20 to 30% too narrow, by our tests."], "caution": "Some of these results are doubtful; see the notes after them.", "values": {"net_doping_per_cm3": [1e+18, 1e+19, 1e+20, 1e+21], "seebeck_coefficient_microvolt_per_K": {"300 K": [-401, -210, -69, null], "600 K": [-493, -298, -125, null], "900 K": [-547, -350, -167, null]}, "seebeck_coefficient_with_scattering_by_density_of_states_microvolt_per_K": {"300 K": [-353, -167, -40, null], "600 K": [-440, -246, -80, null], "900 K": [-490, -294, -112, null]}, "seebeck_coefficient_by_axis_microvolt_per_K": {"a": {"300 K": [-400, -209, -66, null], "600 K": [-489, -294, -120, null], "900 K": [-540, -343, -158, null]}, "b": {"300 K": [-402, -212, -70, null], "600 K": [-496, -301, -130, null], "900 K": [-555, -359, -178, null]}, "c": {"300 K": [-400, -210, -69, null], "600 K": [-491, -296, -122, null], "900 K": [-541, -344, -158, null]}}, "conductivity_over_relaxation_time_1e18_per_ohm_m_s": {"300 K": [0.057, 0.56, 5.2, null], "600 K": [0.054, 0.53, 5.0, null], "900 K": [0.05, 0.49, 4.7, null]}, "conductivity_over_relaxation_time_by_axis_1e18_per_ohm_m_s": {"a": {"300 K": [0.046, 0.45, 4.1, null], "600 K": [0.042, 0.42, 3.8, null], "900 K": [0.038, 0.38, 3.5, null]}, "b": {"300 K": [0.072, 0.71, 6.7, null], "600 K": [0.069, 0.69, 6.6, null], "900 K": [0.066, 0.66, 6.3, null]}, "c": {"300 K": [0.053, 0.52, 4.8, null], "600 K": [0.049, 0.49, 4.5, null], "900 K": [0.045, 0.45, 4.1, null]}}, "fermi_level_above_the_conduction_band_bottom_eV": {"300 K": [-0.05, 0.01, 0.15, null], "600 K": [-0.17, -0.04, 0.13, null], "900 K": [-0.3, -0.12, 0.1, null]}, "conductivity_mass_in_electron_masses": {"300 K": [0.5, 0.5, 0.54, null], "600 K": [0.53, 0.53, 0.57, null], "900 K": [0.57, 0.57, 0.61, null]}, "seebeck_mass_in_electron_masses": {"300 K": [0.49, 0.49, 0.51, null], "600 K": [0.5, 0.5, 0.51, null], "900 K": [0.51, 0.51, 0.51, null]}, "highest_power_factor_over_relaxation_time_1e10_W_per_m_K2_s": {"300 K": 2.9, "600 K": 7.8, "900 K": 13}, "doping_at_that_power_factor_per_cm3": {"300 K": 3e+19, "600 K": 8e+19, "900 K": 1e+20}, "seebeck_coefficient_at_that_power_factor_microvolt_per_K": {"300 K": -131, "600 K": -137, "900 K": -148}, "gap_of_these_bands_eV": 3.48}, "structure": {"cell": {"a": 7.729, "b": 3.896, "c": 16.436}, "sites": [["La", "4c", 0.1204, 0.25, 0.0824], ["La", "4c", 0.1321, 0.25, 0.7445], ["Sn", "4c", 0.1185, 0.25, 0.4286], ["O", "4c", 0.2828, 0.25, 0.3295], ["O", "4c", 0.3448, 0.25, 0.4959], ["O", "4c", 0.3914, 0.25, 0.6719], ["O", "4c", 0.4137, 0.25, 0.9662], ["O", "4c", 0.4122, 0.25, 0.15]], "relaxed_in": "r²SCAN", "starting_structure": "a calculated one from the Alexandria database"}, "ground_state": {"method": "r²SCAN", "program": "dft", "energy_above_hull_meV_per_atom": 54, "magnetic_order": "none"}, "notes_on_the_results": {"notes": ["The bands have a gap of 3.48 eV, against a gap of 3.48 eV without spin–orbit coupling. r²SCAN puts empty f bands too low and filled ones too high, so these results would be unreliable if the narrow f bands of La lay near a band edge, which this calculation doesn't tell.", "The sums count the calculated bands' states within 1.2 eV of the band edges, with BoltzTraP2's limit on the Fermi function's argument (fd._FD_XMAX) set to 60. For the second set, our script finds the mean squared velocity at each energy in bins of 0.005 meV, on up to eight randomly shifted k-meshes.", "BoltzTraP2 interpolated the bands from 369 k-points that symmetry leaves distinct, and misses further points near the edges by about 1 meV. The crystal's lattice planes lie up to 16.4 Å apart, so each k-point near a band edge was put on a line of 16 across the zone, at right angles to those planes. As a check, the sums were repeated with lines of half as many, and with a Fourier series that is smoother from one line to the next, each time with other random shifts. That changes the given tables of Seebeck coefficients and conductivities by 4% or less, with a coefficient's size taken as at least 86 μV/K and at most 500.", "A null Seebeck coefficient at one doping is where the Fermi level would lie over 0.5 eV beyond the gap, which wasn't calculated."]}, "run_times": {"this_property": ["r²SCAN+SOC single point with band energies, 3 runs (32 atoms, 20 k-points): from 31 s (bands at 24 k-points) to 2.1 min (bands at 72 k-points) on 16 vCPUs, summing to 3.7 min.", "r²SCAN+SOC single point with band energies, 2 runs (32 atoms, 20 k-points): 5.4 min (bands at 139 k-points) and 7.2 min (bands at 138 k-points) on 16 vCPUs (Intel Xeon).", "BoltzTraP2, band interpolation and Boltzmann transport, 3 runs (32 atoms, 32 bands): from 14 s (200 irreducible k-points) to 24 s (369 irreducible k-points) on 4 vCPUs (AMD EPYC), summing to 61 s.", "Together these used 4.4 vCPU-hours."]}}